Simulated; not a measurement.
{"formula": "Na2MgRhO4", "space_group": "P2/m", "property": "relaxed structure and formation energy", "method": {"name": "r²SCAN", "program": "dft", "known_error": "On oxides and halides in our tests, it missed measured formation enthalpies by 0.07 eV per atom and volumes by 1% on average. Its competing phases and elements may have used any of our builds. Put on one zero, their energies agreed within 0.13 meV per atom in nine of ten, but about one magnetic run in fifty ended in another state."}, "notes": ["A learned potential took the relaxation's first steps, and DFT finished it. No distortion of lower symmetry was looked for, except any that an order of spins or orbitals brings, so the crystal may be unstable against one.", "The hull is built from a list of measured and predicted phases of these elements, in the same method. Most of those were relaxed by a learned potential and then loosely by DFT, which in a few left the potential's cell as it was.", "In our tests the cohesive energies of 22 transition metals missed by 0.4 eV per atom on average, and a compound carries its elements' errors in proportion.", "The states at the Fermi level are averaged over about 0.1 eV.", "A label such as Na1 counts that element's sites, in the structure's order.", "The formation energy is relative to bcc Na, hcp Mg, fcc Rh and O₂ molecules.", "Our list of phases has no other structure of this formula, so none was compared.", "Without a U, r²SCAN can turn an insulating oxide or halide with moments into a metal.", "The calculation leaves out spin–orbit coupling, which is strong on Rh, and can change or remove the moments, and with them the order and any gap.", "r²SCAN can give a metal moments that are too large, or that the real one lacks, and can choose the wrong order."], "caution": "Some of these results are doubtful; see the notes after them.", "values": {"formation_energy_eV_per_atom": -1.796, "energy_above_hull_meV_per_atom": 4, "cohesive_energy_eV_per_atom": 4.38, "band_gap_eV": 0.0, "states_at_fermi_level_per_eV_per_atom": 0.41, "unenhanced_sommerfeld_coefficient_mJ_per_K2_per_mol_of_atoms": 0.97, "density_g_per_cm3": 4.65, "volume_Å3_per_atom": 10.59, "magnetic_order": "ferromagnetic", "kind_of_order_is_decided_in_this_method": false, "net_moment_μB_per_formula_unit": 1.0, "dimensions_of_bonding": 3, "is_polar": false, "nearest_neighbours_Å": {"Rh–O": 2.0, "Mg–O": 2.08, "Na–O": 2.31}, "neighbours": {"Na1": "6 O (4 at 2.38 and 2 at 2.39 Å) [NaO₆ octahedron, angles 81 to 99°]", "Na2": "6 O (2 at 2.31 and 4 at 2.34 Å) [NaO₆ octahedron, angles 78 to 102°]", "Mg": "6 O (4 at 2.08 and 2 at 2.09 Å) [MgO₆ octahedron, angles 83 to 97°]", "Rh": "6 O (2 at 2.00 and 4 at 2.04 Å) [RhO₆ octahedron, angles 82 to 98°]", "O1": "1 Rh at 2.00 Å, 2 Mg at 2.08 Å and 3 Na (2 at 2.34 and 1 at 2.39 Å)", "O2": "2 Rh at 2.04 Å, 1 Mg at 2.09 Å and 3 Na (1 at 2.31 and 2 at 2.38 Å)"}, "shortest_distances_of_other_pairs_Å": {"Na–Na": 3.03, "Mg–Rh": 3.03, "Mg–Mg": 3.08, "Rh–Rh": 3.08, "Na–Mg": 3.14, "Na–Rh": 3.14}, "lowest_mixture_of_other_formulas": [{"formula": "Na2RhO3", "space_group": "C2/m", "share_of_atoms": 0.75, "formation_energy_eV_per_atom": -1.408, "structure_is_by_analogy": true}, {"formula": "MgO", "space_group": "Fm-3m", "share_of_atoms": 0.25, "formation_energy_eV_per_atom": -2.973, "structure_is_from": "the Materials Project"}], "energy_above_that_mixture_meV_per_atom": 4}, "structure": {"cell": {"a": 5.222, "b": 3.082, "c": 5.554, "beta": 108.68}, "sites": [["Na", "1a", 0, 0, 0], ["Na", "1e", 0.5, 0.5, 0], ["Mg", "1f", 0, 0.5, 0.5], ["Rh", "1g", 0.5, 0, 0.5], ["O", "2m", 0.2439, 0, 0.7023], ["O", "2n", 0.2761, 0.5, 0.2973]], "relaxed_in": "r²SCAN", "before_relaxation": {"source": "a calculated one from the Alexandria database", "space_group": "P2/m", "cell": {"a": 5.299, "b": 3.125, "c": 5.647, "beta": 108.48}, "sites": [["Na", "1a", 0, 0, 0], ["Na", "1e", 0.5, 0.5, 0], ["Mg", "1f", 0, 0.5, 0.5], ["Rh", "1g", 0.5, 0, 0.5], ["O", "2m", 0.2435, 0, 0.7025], ["O", "2n", 0.2755, 0.5, 0.2982]]}}, "notes_on_the_results": {"notes": ["Through its 6 O, Na1 shares edges with 6 Na, 4 Mg and 2 Rh, and corners with 6 Rh. Through its 6 O, Na2 shares edges with 6 Na, 2 Mg and 4 Rh, and corners with 6 Mg. Through its 6 O, Mg shares edges with 6 Na, 2 Mg and 4 Rh, and corners with 6 Na. Through its 6 O, Rh shares edges with 6 Na, 4 Mg and 2 Rh, and corners with 6 Na.", "The magnetic order is undecided, since the lowest states are too close to rank with confidence."]}, "run_times": {"relaxation_and_ground_state": ["The learned potential PET-MAD, first guess at the structure, which DFT may not use (8 atoms): 14 s on 4 vCPUs (Intel Xeon).", "r²SCAN single point, 9 runs (8 atoms): from 9 s (240 k-points, light settings) to 24 s (240 k-points, spin-polarised, light settings) on 4 vCPUs (Intel Xeon), summing to 2.5 min.", "r²SCAN single point, 14 runs (spin-polarised): from 7 s (16 atoms, 120 k-points, light settings) to 37 s (32 atoms, 256 k-points) on 16 vCPUs, summing to 3.5 min.", "r²SCAN relaxation, 3 runs (spin-polarised): from 12 s (8 atoms, 420 k-points, 6 steps) to 37 s (32 atoms, 120 k-points, 5 steps) on 16 vCPUs (AMD EPYC), summing to 62 s.", "r²SCAN single point with band energies, 3 runs (8 atoms, 1,024 k-points, spin-polarised): from 12 s (bands at 32 k-points) to 16 s (bands at 37 k-points) on 16 vCPUs, summing to 41 s.", "Together these used 95 vCPU-minutes."]}}